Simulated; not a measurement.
{"formula": "Ba2YCr3O7", "space_group": "Pmmm", "property": "refractive index and optical absorption", "method": {"name": "r²SCAN+U by independent particles, moved to HSE06's gap, without excitons, local fields, phonons or spin–orbit coupling", "program": "dft", "known_error": "We have no test on magnets, and in our tests on 54 other crystals with direct gaps over 1.2 eV, it missed the refractive index measured below the gap by 3% on average."}, "notes": ["In a magnet one shift for all transitions is crude, and those within an ion's own shell, which colour many such crystals, are missing.", "The onsets share the error of HSE06's gap. In our tests on 44 magnetic insulators of 3d metals, HSE06 missed the measured gap, mostly an edge of absorption, by 0.7 eV on average, and was usually too wide.", "The remaining notes are on the crystal's structure and ground state.", "In our tests on oxides, the gap in r²SCAN with a U missed measured ones by 0.5 eV on average, and was about as often too wide as too narrow.", "r²SCAN+U can choose the wrong magnetic order, or give one to a crystal that really has none."], "caution": "The crystal's structure or ground state is in some doubt; see the notes after the results.", "structure": {"cell": {"a": 3.884, "b": 3.96, "c": 11.391}, "sites": [["Ba", "2q", 0, 0, 0.3191], ["Y", "1a", 0, 0, 0], ["Cr", "1h", 0.5, 0.5, 0.5], ["Cr", "2t", 0.5, 0.5, 0.1471], ["O", "1d", 0.5, 0, 0.5], ["O", "2r", 0, 0.5, 0.1246], ["O", "2s", 0.5, 0, 0.125], ["O", "2t", 0.5, 0.5, 0.3233]], "relaxed_in": "r²SCAN+U (U = 1 eV on Cr)", "starting_structure": "a calculated one from the Materials Project"}, "values": {"refractive_index_at_long_wavelengths": 2.38, "electronic_permittivity": 5.67, "refractive_index_at_589_nm": 2.77, "refractive_index_at_589_nm_by_polarisation": {"along a": 2.51, "along b": 2.42, "along c": 3.39}, "birefringence_at_long_wavelengths": 0.356, "birefringence_at_589_nm": 0.971, "abbe_number": null, "onset_of_direct_absorption_at_1_per_μm_eV": 1.92, "onset_above_band_gap_eV": 0.42, "onset_of_direct_absorption_at_10_per_μm_eV": 2.03, "direct_absorption_at_589_nm_per_μm": 13, "efficiency_of_an_ideal_solar_cell_0.5_μm_thick_by_direct_absorption_percent": 18.1}, "ground_state": {"method": "r²SCAN+U", "program": "dft", "energy_above_hull_meV_per_atom": 54, "magnetic_order": "antiferromagnetic"}, "notes_on_the_results": {"notes": ["Every transition is moved up by 0.56 eV, which makes the least direct gap 1.90 eV, as in HSE06. The band gap in HSE06 is 1.51 eV, and without phonons nothing is absorbed between the two.", "The transition across r²SCAN+U's least direct gap is weak: its Kane energy 2|p|²/m is 0.30 eV, as a mean over polarisations (0.00 along a, 0.00 along b and 0.90 along c). No transition at that point up to 3.0 eV higher has a mean Kane energy of 1 eV.", "Some polarisation reaches 1 per μm at 1.90 eV, and at 2.46 eV all of them do, a spread of 0.56 eV. By axis, it is first reached at 2.45 eV along a, 2.46 eV along b and 1.90 eV along c.", "Up to 9 eV, the mean ε₂, smoothed by 0.1 eV, has peaks of 4.0 at 2.2 eV, 2.4 at 3.5 eV, 3.7 at 5.5 eV and 5.0 at 7.8 eV.", "Light of 589 nm lies above the direct gap, so the index there is the real part of a complex one, which we haven't tested and which can change fast with the wavelength. The mean index doesn't rise from 656 nm to 486, where it is 2.87 and 2.55, so it has no Abbe number.", "The mean indices, the absorption, its onsets and the efficiency are from n and k averaged over the three principal polarisations, whose permittivities are the eigenvalues of the complex tensor. The electronic permittivity is the mean of those eigenvalues in the static limit, and so needn't be the mean index squared. At 589 nm the three polarisations have indices of 2.42, 2.51 and 3.39, and coefficients 4πk/λ of 0.09, 0.07 and 39 per μm. Where the polarisations differ much, a real film or powder can be far from their mean, depending on its grains' size and orientation.", "Sunlight (AM1.5G) offers 28.7 mA/cm² above the band gap of 1.51 eV, of which a film 500 nm thick on a mirror, with no reflection at its front, absorbs 16.4 by direct transitions. With only the radiative loss of a perfect absorber with that gap, a film's efficiency would be 18.1%. With so indirect a gap a real film also absorbs with a phonon's help, as silicon does, and could be far more efficient.", "The remaining notes are on the crystal's structure and ground state.", "The lowest calculated mixture of competing phases rests on the fitted energy of Cr, with which that metal's compounds are usually off by 0.1 eV for each of its atoms, and seldom by over 0.3. Alloys and other metal-rich compounds of Cr are left out in r²SCAN+U, and one of them might lower the mixture."]}, "run_times": {"this_property": ["HSE06 single point with band energies, 2 runs (26 atoms, 18 k-points, bands at 5 k-points, spin-polarised): 44 to 55 s each on 16 vCPUs (AMD EPYC).", "PBEsol+U single point, 2 runs (26 atoms, 8 k-points, spin-polarised): 14 to 15 s each on 4 vCPUs (AMD EPYC).", "PBEsol+U search for the lowest filling of the orbitals (26 atoms, 8 k-points, spin-polarised, light settings): 22 s on 4 vCPUs (AMD EPYC).", "r²SCAN+U single point with independent-particle optics (26 atoms, 144 k-points, 72-point k-mesh for the optics, 251 bands, k·p interpolation between the k-points, spin-polarised): 1.9 min on 16 vCPUs (AMD EPYC).", "r²SCAN+U single point with independent-particle optics (26 atoms, 144 k-points, 1 k-point for the optics, 94 empty bands, spin-polarised): 86 s on 16 vCPUs (AMD EPYC).", "Together these used 84 vCPU-minutes."]}}